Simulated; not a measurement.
{"formula": "SrPt2In", "space_group": "R-3m", "property": "relaxed structure and formation energy", "method": {"name": "r²SCAN", "program": "our DFT code", "known_error": "On alloys and other crystals with few anions or none in our tests, it missed measured formation enthalpies by 0.05 eV per atom and volumes by 1.5% on average. Its competing phases and elements may have used any of our builds. Put on one zero, their energies agreed within 0.13 meV per atom in nine of ten, but about one magnetic run in fifty ended in another state."}, "notes": ["A learned potential took the relaxation's first steps, and DFT finished it. No distortion of lower symmetry was looked for, except any that an order of spins or orbitals brings, so the crystal may be unstable against one.", "The values with spin–orbit coupling rest on a further run, with no atom moved. All the others leave it out. In our tests on six compounds, our DFT code and VASP differed by 0.01 eV per atom on average in the coupling's effect on the formation energy.", "The hull is built from a list of measured and predicted phases of these elements, in the same method. Most of those were relaxed by a learned potential and then loosely by DFT, which in a few left the potential's cell as it was.", "In our tests the cohesive energies of 22 transition metals missed by 0.4 eV per atom on average, and a compound carries its elements' errors in proportion.", "The states at the Fermi level are averaged over about 0.1 eV.", "The formation energy is relative to fcc Sr (ferromagnetic in r²SCAN, unlike the real metal; the moments lower that metal by about 8 meV per Sr atom), fcc Pt and tetragonal In.", "Our list of phases has no other structure of this formula, so none was compared."], "values": {"formation_energy_eV_per_atom": -0.785, "energy_above_hull_meV_per_atom": 78, "cohesive_energy_eV_per_atom": 4.67, "band_gap_eV": 0.0, "states_at_fermi_level_per_eV_per_atom": 0.35, "unenhanced_sommerfeld_coefficient_mJ_per_K2_per_mol_of_atoms": 0.83, "density_g_per_cm3": 10.22, "volume_Å3_per_atom": 24.06, "magnetic_order": "none", "formation_energy_with_spin_orbit_eV_per_atom": -0.742, "band_gap_with_spin_orbit_eV": 0.0, "states_at_fermi_level_with_spin_orbit_per_eV_per_atom": 0.37, "dimensions_of_bonding": 3, "is_polar": false, "nearest_neighbours_Å": {"Pt–In": 2.71, "Sr–Pt": 3.09}, "neighbours": {"Sr": "8 Pt (2 at 3.09 and 6 at 3.41 Å) and 6 In at 3.73 Å", "Pt": "3 In at 2.71 Å, 3 Pt at 2.84 Å and 4 Sr (1 at 3.09 and 3 at 3.41 Å)", "In": "6 Pt at 2.71 Å and 6 Sr at 3.73 Å [distorted icosahedron]"}, "lowest_mixture_of_other_formulas": [{"formula": "SrPt2In2", "space_group": "P2_1/m", "share_of_atoms": 0.625, "formation_energy_eV_per_atom": -0.813, "structure_is_from": "Alexandria"}, {"formula": "SrPt2", "space_group": "Fd-3m", "share_of_atoms": 0.375, "formation_energy_eV_per_atom": -0.946, "structure_is_from": "the Materials Project"}], "energy_above_that_mixture_meV_per_atom": 78}, "structure": {"cell": {"a": 4.622, "c": 15.609}, "sites": [["Sr", "3a", 0, 0, 0], ["Pt", "6c", 0, 0, 0.1977], ["In", "3b", 0, 0, 0.5]], "relaxed_in": "r²SCAN", "before_relaxation": {"source": "a calculated one from the Alexandria database", "space_group": "R-3m", "cell": {"a": 4.662, "c": 15.559}, "sites": [["Sr", "3a", 0, 0, 0], ["Pt", "6c", 0, 0, 0.1995], ["In", "3b", 0, 0, 0.5]]}}, "notes_on_the_results": {"notes": ["No lower state came from starting with parallel spins."]}, "run_times": {"relaxation_and_ground_state": ["The learned potential PET-MAD, first guess at the structure, which DFT may not use (4 atoms): 13 s on 4 vCPUs (AMD EPYC).", "Our DFT code, r²SCAN single point, 4 runs (4 atoms): from 6 s (108 k-points, spin-polarised) to 7 s (432 k-points, spin-polarised, light settings) on 4 vCPUs (AMD EPYC), summing to 26 s.", "Our DFT code, r²SCAN relaxation (4 atoms, 448 k-points, 5 steps): 11 s on 4 vCPUs (AMD EPYC).", "Our DFT code, r²SCAN relaxation (4 atoms, 2,560 k-points, 6 steps): 22 s on 16 vCPUs (AMD EPYC).", "Our DFT code, r²SCAN single point with band energies (4 atoms, 675 k-points, bands at 208 k-points): 20 s on 4 vCPUs (Intel Xeon).", "Our DFT code, r²SCAN single point with density of states (4 atoms, 1,600 k-points): 20 s on 4 vCPUs (AMD EPYC).", "Our DFT code, r²SCAN+SOC single point with density of states (4 atoms, 1,600 k-points): 15 s on 16 vCPUs (AMD EPYC).", "Together these used 16 vCPU-minutes."]}}